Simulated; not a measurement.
{"formula": "SrLaNiO4", "space_group": "Cmcm", "property": "magnetic ground state among collinear orders", "method": {"name": "r²SCAN+U (U = 2.4 eV on Ni)", "program": "dft", "known_error": "On oxides and halides with a U in our tests, it told rightly whether a magnet has a net moment or is an antiferromagnet in 158 of 184, missed measured ordered moments by 0.3 μB on average, and gave an order to 10 of 11 that really have none. Its competing phases and elements may have used any of our builds. Put on one zero, their energies agreed within 0.13 meV per atom in nine of ten, but about one magnetic run in fifty ended in another state."}, "notes": ["The moments are spins alone, and a site's is that within a sphere whose radius is about 0.4 of its atom's shortest bond.", "A label such as O2 counts that element's sites, in the structure's order.", "The polarisation is averaged over about 0.1 eV."], "caution": "Some of these results are doubtful; see the notes after them.", "values": {"magnetic_order": "ferromagnetic", "kind_of_order_is_decided_in_this_method": false, "net_moment_μB_per_formula_unit": 1.0, "magnetisation_T": 0.13, "site_moments_μB": {"Ni": 1.18, "O2": -0.07, "O3": -0.07}, "spin_polarisation_at_fermi_level_percent": 100, "whole_band_gap_of_the_insulating_spin_eV": 2.45, "list_of_orders": [{"order": "parallel spins", "energy_meV_per_magnetic_atom": 0}, {"order": "spins opposed in none of the Ni–Ni pairs at 3.83 Å and all at 6.77 Å", "energy_meV_per_magnetic_atom": 4.7}, {"order": "spins opposed in 1/4 of the Ni–Ni pairs at 3.83 Å and 1/4 at 6.77 Å", "energy_meV_per_magnetic_atom": 35}, {"order": "spins opposed in half of the Ni–Ni pairs at 3.83 Å and half at 6.77 Å", "energy_meV_per_magnetic_atom": 69}, {"order": "spins opposed in all of the Ni–Ni pairs at 3.83 Å and half at 6.77 Å", "energy_meV_per_magnetic_atom": 353}]}, "structure": {"cell": {"a": 5.404, "b": 12.426, "c": 5.419}, "sites": [["Sr", "4c", 0, 0.1072, 0.25], ["La", "4c", 0, 0.3862, 0.25], ["Ni", "4c", 0, 0.7503, 0.25], ["O", "4c", 0, 0.5797, 0.25], ["O", "4c", 0, 0.9102, 0.25], ["O", "8d", 0.25, 0.25, 0]], "relaxed_in": "r²SCAN+U (U = 2.4 eV on Ni)", "starting_structure": "a calculated one from the Materials Project"}, "ground_state": {"method": "r²SCAN+U", "program": "dft", "energy_above_hull_meV_per_atom": 9}, "notes_on_the_results": {"notes": ["By their coarse meshes of k-points, the list's energies can be several meV off.", "The crystal lies 9 meV per atom above another structure of this formula, one from our own calculations in space group Cmmm.", "The magnetic order is undecided, since the lowest states are too close to rank with confidence. One of them has opposed spins and no net moment, and the values are for another. The pairs that O bridges at over 140° are Ni–O–Ni at 3.83 Å (180°).", "This is the lowest state found from 11 collinear starts. The list's distances and energies, per Ni, are from rougher runs with fewer k-points, on the structure relaxed from parallel spins. With the two compared states relaxed and with the full k-points, the best other state lies 3.6 meV per Ni higher. The list leaves out further states, from +71 up.", "The electrons with a U may settle in several states, and this is the lowest that a search found in this cell.", "It is a half-metal, with its gap in the minority spin.", "The crystal comes out as a metal with its U, which suits insulators: a U favours moments, and an order of charges or orbitals that would open a gap can be missed."]}}